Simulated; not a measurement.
{"formula": "LaPtAl2Si", "space_group": "I4mm", "property": "optical response and colour of a metal", "method": {"name": "r²SCAN", "program": "dft", "known_error": "In our tests on 21 metals, its reflectance near 633 nm missed the measured one by 4 percentage points in the median, but by 19 to 28 in copper, TiN and AuAl₂, and in an earlier test by 38 in VN."}, "notes": ["The spectrum is that of independent particles, without local fields or spin–orbit coupling. The free electrons' damping isn't calculated, but taken as 0.1 eV. The transitions between bands are smeared by 0.1 eV, and their lifetimes, which would smooth peaks and dips, are left out.", "A reflectance is a flat surface's at normal incidence, and the colour is that of its mirror reflection in daylight. They and ε are means over polarisations. The film is free-standing and has that mean ε, and the sunlight is AM1.5G. The sphere is far smaller than the wavelength, and a value for a range is a mean over photon energy.", "r²SCAN misplaces the f levels of La, so the transitions from or to them are unreliable.", "The lowest plasmon is taken as the first energy at which ε₁ rises through zero with an ε₂ under 2, or under 5 if that zero is sharp. The strongest peak of energy loss can lie far higher. Over 8 eV ε₁ often grazes zero, so the plasmon can be many eV wide, and another zero could have counted. Its energy hasn't been tested against measurement."], "values": {"unscreened_plasma_energy_of_free_electrons_eV": 3.91, "least_unscreened_plasma_energy_over_polarisations_eV": 3.83, "polarisation_of_plasmon_and_onset": "none, as they are those of the mean ε", "lowest_plasmon_eV": 14.69, "interband_onset_eV": null, "reflectance_percent": {"450 nm": 52, "550 nm": 54, "633 nm": 53, "650 nm": 53}, "permittivity_at_633_nm": {"ε1": 3.5, "ε2": 22}, "interband_ε2": {"0.5 eV": 20, "0.75 eV": 29, "1 eV": 35, "1.25 eV": 33, "1.5 eV": 23, "2 eV": 22, "3 eV": 15, "5 eV": 8.6}, "colour_CIELAB": {"L*": 78, "a*": -1, "b*": 1, "C*": 2}, "sunlight_absorbed_by_an_opaque_piece_percent": 44, "daylight_through_a_10_nm_film_percent": 21, "width_of_hyperbolic_range_eV": 0.0, "absorption_of_a_small_sphere_in_water_um2_per_um3": {"400 to 700 nm": 14, "700 to 1350 nm": 4.9}, "mean_interband_ε2_from_800_to_2500_nm": 30}, "structure": {"cell": {"a": 4.276, "c": 10.667}, "sites": [["La", "2a", 0, 0, 0], ["Pt", "2a", 0, 0, 0.3525], ["Al", "4b", 0, 0.5, 0.2364], ["Si", "2a", 0, 0, 0.5781]], "relaxed_in": "r²SCAN", "starting_structure": "a calculated one from the Open Quantum Materials Database"}, "ground_state": {"method": "r²SCAN", "program": "dft", "energy_above_hull_meV_per_atom": 0, "magnetic_order": "none"}, "notes_on_the_results": {"notes": ["The free electrons' plasma energy is 3.91 eV (3.9 across c and 3.8 along c). The mean ε₁ first rises through zero at 0.59 eV, but with an ε₂ of 33 that is too damped to count as a plasmon. The lowest zero that is sharp, or has little loss, is the plasmon at 14.69 eV.", "Up to 8 eV, the mean ε₂ of the transitions between bands has a local peak of 39 at 1.1 eV. It is already over 1 at 0.3 eV, the lowest energy that is looked at, so no onset is given. A clear window, in which it stays under 1 just above the plasmon, is looked for only where the plasmon lies under 5 eV.", "At 633 nm, depending on the polarisation, it reflects 54% across c and 51% along c, a contrast of 3 points.", "The absorption of a small sphere of it in water has no strong, clear peak between 0.5 and 5 eV, but rises to 60 μm² per μm³ by 5 eV. The sphere's plasmon needs ε₁ near −3.5 and a small ε₂.", "From 2.11 eV to 2.77 eV, ε₁ is negative for one polarisation and positive for another, and that is the widest of several such stretches. But to count as hyperbolic it has to be larger in size than ε₂ in both, and no such range is 0.05 eV wide. Within that stretch it comes nearest at 2.46 eV, where ε is −2.4 + 19i across c and 2.6 + 21i along c."]}, "run_times": {"this_property": ["r²SCAN single point with independent-particle optics (5 atoms, 576 k-points, 46 empty bands): 2.7 min on 4 vCPUs (AMD EPYC)."]}}